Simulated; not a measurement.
{"formula": "Mg3HfPd4", "space_group": "I4/mmm", "property": "optical response and colour of a metal", "method": {"name": "r²SCAN", "program": "dft", "known_error": "In our tests on 21 metals, its reflectance near 633 nm missed the measured one by 4 percentage points in the median, but by 19 to 28 in copper, TiN and AuAl₂, and in an earlier test by 38 in VN."}, "notes": ["The spectrum is that of independent particles, without local fields or spin–orbit coupling. The free electrons' damping isn't calculated, but taken as 0.1 eV. The transitions between bands are smeared by 0.1 eV, and their lifetimes, which would smooth peaks and dips, are left out.", "A reflectance is a flat surface's at normal incidence, and the colour is that of its mirror reflection in daylight. They and ε are means over polarisations. The film is free-standing and has that mean ε, and the sunlight is AM1.5G. The sphere is far smaller than the wavelength, and a value for a range is a mean over photon energy. The dip is the lowest clear local minimum from 390 to 750 nm, and its place is only rough.", "The lowest plasmon is taken as the first energy at which ε₁ rises through zero with an ε₂ under 2, or under 5 if that zero is sharp. The strongest peak of energy loss can lie far higher. Over 8 eV ε₁ often grazes zero, so the plasmon can be many eV wide, and another zero could have counted. Its energy hasn't been tested against measurement."], "caution": "The crystal's structure or ground state is in some doubt; see the notes after the results.", "values": {"unscreened_plasma_energy_of_free_electrons_eV": 5.9, "least_unscreened_plasma_energy_over_polarisations_eV": 5.81, "polarisation_of_plasmon_and_onset": "none, as they are those of the mean ε", "lowest_plasmon_eV": 11.87, "interband_onset_eV": null, "reflectance_percent": {"450 nm": 41, "550 nm": 49, "633 nm": 60, "650 nm": 61}, "permittivity_at_633_nm": {"ε1": -6.5, "ε2": 10}, "dip_in_reflectance": {"wavelength_nm": 430, "reflectance_percent": 38}, "interband_ε2": {"0.5 eV": 64, "0.75 eV": 26, "1 eV": 21, "1.25 eV": 16, "1.5 eV": 11, "2 eV": 9.6, "3 eV": 10, "5 eV": 5.3}, "plasmonic_quality_−ε1/ε2_at_633_nm": 0.63, "colour_CIELAB": {"L*": 77, "a*": 3, "b*": 10, "C*": 10}, "sunlight_absorbed_by_an_opaque_piece_percent": 33, "daylight_through_a_10_nm_film_percent": 42, "width_of_hyperbolic_range_eV": 0.0, "absorption_of_a_small_sphere_in_water_um2_per_um3": {"400 to 700 nm": 27, "700 to 1350 nm": 5.1}, "mean_interband_ε2_from_800_to_2500_nm": 23}, "structure": {"cell": {"a": 4.541, "c": 12.769}, "sites": [["Mg", "2a", 0, 0, 0], ["Mg", "4e", 0, 0, 0.245], ["Hf", "2b", 0, 0, 0.5], ["Pd", "8g", 0, 0.5, 0.1248]], "relaxed_in": "r²SCAN", "starting_structure": "a guess, made by putting other elements into another crystal's structure, and relaxing or resizing it with learned potentials"}, "ground_state": {"method": "r²SCAN", "program": "dft", "energy_above_hull_meV_per_atom": 8, "magnetic_order": "none"}, "notes_on_the_results": {"notes": ["The free electrons' plasma energy is 5.90 eV (5.8 across c and 6.1 along c). The mean ε₁ first rises through zero at 2.76 eV, but with an ε₂ of 7.7 that is too damped to count as a plasmon. The lowest zero that is sharp, or has little loss, is the plasmon at 11.87 eV.", "Up to 8 eV, the mean ε₂ of the transitions between bands has a local peak of 11 at 3.2 eV. It is already over 1 at 0.3 eV, the lowest energy that is looked at, so no onset is given. A clear window, in which it stays under 1 just above the plasmon, is looked for only where the plasmon lies under 5 eV.", "At 633 nm, depending on the polarisation, it reflects 58% across c and 63% along c, a contrast of 5 points.", "Between 0.5 and 5 eV, a small sphere of it in water absorbs with its most prominent peak at 2.72 eV, where its cross-section for each volume is 35 μm² per μm³ and ε is −3.4 + 5.6i for the polarisation that absorbs most. By 5 eV that cross-section has risen further, to 79. The sphere's plasmon needs ε₁ near −3.5 and a small ε₂.", "From 2.32 eV to 3.03 eV, ε₁ is negative for one polarisation and positive for another, and that is the widest of several such stretches. But to count as hyperbolic it has to be larger in size than ε₂ in both, and no such range is 0.05 eV wide. Within that stretch it comes nearest at 2.87 eV, where ε is 2.8 + 9.8i across c and −1.6 + 5.6i along c.", "The remaining notes are on the crystal's structure and ground state.", "Learned potentials relaxed some other structures of this formula and put them higher, and DFT didn't calculate them, so one may still be lower."]}, "run_times": {"this_property": ["r²SCAN single point with independent-particle optics (8 atoms, 512 k-points, 132 bands, k·p interpolation between the k-points): 91 s on 4 vCPUs (AMD EPYC)."]}}